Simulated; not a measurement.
{"film": "amorphous In–Ga–Zn oxide (In:Ga:Zn = 1:3:6)", "defect": "one added H", "method": "Plane-wave PAW DFT in VASP 6.6.1, with the potentials In_d, Ga_d_GW, Zn, O and H, at 450 eV, in a periodic amorphous cell of about 72 metal atoms, made self-consistent at the one k-point (¼, ¼, ¼). Each run begins with a rough one in PBEsol, which in a charged cell gives a BRMIX warning, as it starts from neutral atoms. Every run is a single point at a structure that r²SCAN relaxed in our DFT code, in a cell that a learned potential had quenched. A defect's structure is a minimum from a search about one site. It needn't be the lowest there, nor its charge the stable one. The cell has one defect for about 100 O, and a uniform background cancels any charge. Its O are matched to the perfect film's by the least movement, which also names any vacant site, and a distance from the defect is from the nearest of that site and its H. r²SCAN and LAK are meta-GGAs, and HSE06 is a screened hybrid. A shift is a core electron's binding energy, as XPS sees it, less its element's mean in the perfect cell. An initial-state shift has no hole, and is that of the depth of r²SCAN's 1s level, for the metals too. A shift with the hole comes from the cost in total energy of taking an electron from one atom's O 1s, In 3d, Ga 2p or Zn 2p shell and out of the cell, while the valence electrons relax, without spin, and the atoms and the other core electrons are held. That cost less the 1s level's depth is set against its mean over eight O, or two atoms of that metal, drawn at random from the perfect cell, and the difference is added to the initial-state shift. A defect's cell is aligned with the perfect one on the levels of the half of the atoms that lie furthest from the defect. The atoms described are any hydroxyl's O, the nearest metal to any H on metal and, where electrons are trapped, the nearby metal or pair of metals whose spheres gain most s electrons in r²SCAN. Beside an H, those must also match the metals that hold the electrons in our DFT code. If that leaves no O or no metal, the most changed one is added, which is that within 4 Å whose 1s level the defect moves most, up or down. In, Ga and Zn count as bonded to O within 2.65, 2.35 and 2.5 Å, and to H within 2.45, 2.2 and 2.25, and H to O within 1.3.", "film's_making": "The film is modelled by 8 cubic, periodic and stoichiometric cells of 154 atoms, with no surface and no hydrogen of their own. A learned potential cooled each from a melt, at 10 K/ps from 1,900 to 700 K, at no pressure. r²SCAN relaxed the cells to zero pressure, though a cube keeps a shear stress of about 1 GPa, and aged them: it put a vacancy (neutral, and +2) or a proton at each O, or a hydride beside each metal atom, relaxed, undid that and relaxed again, and kept any form that was over 0.04 eV lower with no O–O or metal–metal bond. A wider search can still find lower ones. A sputtered or ALD film isn't made so, and its structure may differ.", "known_errors": "An initial-state shift can have the wrong sign beside a defect: in our first 450 or so defects, r²SCAN's hole added 0.4 to 1.0 eV at a hydroxyl, and took 0.3 to 1.0 eV from a metal with trapped electrons, 0.2 ± 0.1 from a hydride's metal and 0.1 ± 0.2 from an O beside a vacancy. Beside a charged defect that was alone, with no free carriers, the shifts would be roughly 0.2 eV higher for each positive charge and lower for each negative one, which can be 100% of them, and that isn't added. The few drawn atoms leave the zero of the shifts with a hole unsure by about 0.04 eV, or 8% of a shift of 0.5 eV. In five defects' cells, a cutoff of 600 eV or four k-points moved r²SCAN's shifts by at most 0.01 eV, or 2% of their mean size. Between gases, such shifts were within about 5% of those of PySCF with all electrons, though each metal had only two or three gases. No larger cell was tried, and no second code has repeated a film.", "lab_check": "Against hydroxyls' measured O 1s shifts in eight crystalline hydroxides and oxyhydroxides, r²SCAN's were 14% (0.16 eV) off on average, mostly too small, which passes our bar of 25%. LAK's and HSE06's were 12% off. In amorphous InGaZnO₄, ZnGa₂O₄ and ZnAl₂O₄, seven separations of O 1s from a metal's line, less the same in that metal's own oxide, were 92% (0.23 eV) off in r²SCAN, which misses that bar, though the sources themselves scatter by 0.1 to 0.3 eV. The shifts of metal–metal bonds in GaSe and InSe had the right sign and were 33% too small, but are too few for a test. No shift at a vacancy or a hydride was checked.", "series": "XPS shifts: added H atoms in amorphous In–Ga–Zn oxide (In:Ga:Zn = 1:3:6)", "cell": {"name": "cell 6, site 73", "atoms_with_no_defect": "In7 Ga21 Zn42 O84", "side_Å": 12.43, "film's_density_g/cm³": 5.44}, "charge": "−1", "hydrogen_is": "H on metal", "atoms_within_4_Å_of_the_defect_or_described_below,_by_their_numbers_in_this_cell,_xyz_in_Å": "H 154: 0.00 0.00 0.00; Zn 58: 0.10 -1.57 -0.61; Ga 9: -1.60 0.59 -0.38; O 85: -1.93 -1.23 -0.87; O 75: -0.87 2.24 0.54; Zn 61: 1.74 -0.45 1.71; O 117: 1.90 -1.80 0.32; O 133: 0.07 0.11 2.66; O 140: -1.25 1.31 -2.09; Zn 62: -0.03 2.66 -1.16; O 141: 1.82 2.10 -1.10; Zn 55: 0.00 2.08 2.28; O 73: 0.52 -1.61 -2.58; O 125: -3.27 1.07 0.20; O 113: -0.23 -3.44 0.05; O 142: 3.38 0.48 0.84; Zn 42: -0.44 0.36 -3.59; Zn 39: -1.71 -0.67 3.19; Zn 50: 3.52 -1.04 -0.39; Zn 29: 2.92 2.46 0.45; Ga 19: 2.68 1.33 -2.45; O 110: 1.91 2.71 2.08; O 143: 3.25 -0.41 -2.24", "about_this_form": ["This form came from a search for H on metal, which usually isn't the lowest at this charge: in r²SCAN a hydroxyl beside a metal–metal bond is often lower."], "atoms": [{"line": "O 1s of atom 85", "is": "the most changed O within 4 Å", "neighbours_(and_how_many_O_each_metal_has)": "Ga at 1.77 Å (4 O), Ga at 1.91 Å (4 O), Zn at 2.07 Å (4 O)", "from_the_defect_Å": 2.45, "in_the_perfect_film": "Ga at 1.84 Å (4 O), Ga at 1.87 Å (4 O), Zn at 1.96 Å (4 O)", "moved_from_there_Å": 0.46, "initial-state_shift_in_r²SCAN_eV": -0.5, "of_which_the_change_from_the_perfect_film_eV": -1.1, "shift_with_the_hole_eV": {"r²SCAN": -0.41, "LAK": -0.4, "HSE06": -0.43}}, {"line": "Zn 2p of atom 58", "is": "the nearest metal to an H on metal", "neighbours": "O at 2.01, 2.02, 2.04 and 2.07 Å; H at 1.69 Å; nearest metal Ga at 2.76 Å", "from_the_defect_Å": 1.69, "in_the_perfect_film": "O at 1.96, 1.96, 1.98 and 1.99 Å; nearest metal Zn at 2.86 Å", "moved_from_there_Å": 0.18, "initial-state_shift_in_r²SCAN_eV": -0.13, "of_which_the_change_from_the_perfect_film_eV": -0.39, "shift_with_the_hole_eV": {"r²SCAN": -0.28, "LAK": -0.3, "HSE06": -0.31}}], "other_atoms_within_4_Å": {"columns": "the atom (and its neighbours), its distance from the defect in Å, its initial-state shift in r²SCAN, and the change in that from the perfect film, in eV", "rows": ["Ga 9 (4 O and 1 H, was 4 O) 1.74 -0.56 -0.17", "O 75 (GaZn3, was GaZn2) 2.46 -0.67 -0.14", "Zn 61 (4 O) 2.48 -0.03 0.04", "O 117 (Zn4) 2.64 -0.35 -0.42", "O 133 (Zn4) 2.66 -0.12 -0.12", "O 140 (GaZn3) 2.76 -0.30 -0.25", "Zn 62 (4 O) 2.90 -0.22 -0.07", "O 141 (GaZn2) 2.99 -0.53 0.00", "Zn 55 (4 O) 3.08 -0.40 -0.07", "O 73 (Ga2Zn2) 3.09 0.45 -0.20", "O 125 (GaZn2) 3.44 -0.99 -0.38", "O 113 (GaZn3) 3.45 0.04 -0.07", "O 142 (GaZn3) 3.52 0.02 -0.01", "Zn 42 (5 O) 3.63 -0.06 -0.03", "Zn 39 (4 O) 3.68 -0.01 -0.18", "Zn 50 (4 O) 3.69 -0.14 -0.10", "Zn 29 (4 O) 3.84 -0.70 -0.02", "Ga 19 (4 O) 3.87 0.09 0.07", "O 110 (Zn4) 3.91 -0.26 0.03", "O 143 (Ga2Zn) 3.97 0.50 0.07"]}, "initial-state_shifts_in_r²SCAN_of_the_cell's_84_O": {"mean_change_from_the_perfect_film_of_the_12_within_4_Å_eV": -0.22, "greatest_eV": {"here": 1.3, "at_the_same_sites_in_the_perfect_film": 1.05}, "number_over_+0.8_eV": {"here": 2, "at_the_same_sites_in_the_perfect_film": 3}}, "rough_addition_to_the_shifts_beside_the_defect_if_it_were_alone,_with_no_background_or_free_carriers,_as_a_point_charge_in_the_film's_calculated_static_permittivity_eV": -0.23, "mean_seconds_for_one_hole_on_16_vCPUs,_with_the_last_two_starting_from_r²SCAN's_orbitals": {"the start in PBEsol": 229, "r²SCAN": 310, "LAK": 372, "HSE06": 2663}, "run_times": ["r²SCAN ground state, with core levels and field gradients, in VASP, 2 runs (154 to 155 atoms): 434 to 456 s each on 16 vCPUs (AMD EPYC, Intel Xeon).", "single points with a core hole in r²SCAN, then LAK, then HSE06, in VASP, 2 runs (155 atoms): 2,912 to 4,240 s each on 16 vCPUs (Intel Xeon).", "LAK ground state, with core levels and field gradients, in VASP (155 atoms): 769 s on 16 vCPUs (AMD EPYC).", "HSE06 ground state, with core levels and field gradients, in VASP (155 atoms): 2,768 s on 16 vCPUs (Intel Xeon)."]}